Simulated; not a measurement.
{"material": "FeNi₃ on 4H-SiC(000-1)", "family": "contacts to silicon carbide", "design": {"semiconductor": "4H-SiC", "face": "(000-1)", "contact": "FeNi3"}, "name": "FeNi₃ on 4H-SiC(000-1)", "semiconductor": "4H-SiC", "semiconductor_face": "(000-1)", "contact": "FeNi3", "contact_structure": "relaxed from COD 9013941", "contact_space_group": "Pm-3m", "spin": "collinear, started from parallel moments", "terminating_element": null, "segregated_element": null, "method": "Periodic cells of alternating semiconductor and contact, each with two interfaces and its own orientation of the contact, which takes the strain. The learned potential PET-MAD chose each cell's endings and arrangement. Our DFT code then relaxed all but the semiconductor's middle in r²SCAN (PAW, 480 eV). A barrier joins r²SCAN's Fermi level to the bulk's HSE06 band edges through the electrostatic potential in that middle, with spin–orbit coupling in the valence edge. It is the named face's, and the interface energy is the mean of that face's and the opposite one's. The interface energy is against the bulk semiconductor and the strained contact, whose strain energy is r²SCAN's, at the chemical potentials given, which are in the middle of any range that is left free, and against the pure element for any added atoms. What any stress in that crystal adds to their difference is taken out. The comparison with measurements doesn't test that strain energy. The interface energy with no reservoir has each cell at the potentials that favour it least, of those that the two crystals allow. A relaxation has settled once its forces are under 0.12 eV/Å and the next step promises under 0.03 eV, or once they are under 0.35 eV/Å and two steps have gained under 0.03 eV.", "check_against_measurements": {"summary": "This method failed its comparison with measurements on such contacts. Against 8 published barriers of cleanly laid or reacted contacts on bare 6H-SiC, it was 0.39 eV off (root mean square), and 0.18 eV too high on average. Seven more, on oxygen-covered 3C-SiC, were 0.71 eV too low. Over all 15, the difference between two contacts was 0.51 eV off, which is worse than the 0.41 eV of predicting none, and had the right sign in only 12 of 23 pairs that differ by 0.2 eV or more. Most compounds, and interface energies, are unchecked. The calculated gaps are 0.11 to 0.14 eV under the measured ones in Hara's thesis (Kyoto University). So these values are this method's, and aren't known to be a real contact's.", "properties": {}}, "notes": ["with one cell, the barrier is that of the arrangement found, and another search could give a different one", "on this polar face the barrier is rough, as the potential's slope in the semiconductor's middle is followed in a straight line to the face", "every interface is clean and at 0 K; the search lets the outer 3 to 4 Å of each crystal mix, which for a reactive metal can take up most or all of the contact, as that may be only 11 Å thick", "the search is short and can miss the lowest arrangement, and the barriers have no image lowering or band bending", "the k-mesh is shifted to leave out the zone's centre, so states at a band's very edge aren't sampled; a negative barrier means that the Fermi level lies in the band, and its size is rough", "VASP supplied the band edges' small steps from the k-mesh to the true extrema, and the spin–orbit shift", "the search could add or remove outer atoms, so the element that meets the contact needn't be the one that usually ends this face"], "electron_barrier_eV": 1.13, "hole_barrier_eV": 2.01, "hse06_band_gap_eV": 3.14, "interface_energy_J_per_m2": 0.93, "interface_energy_with_no_reservoir_J_per_m2": 1.52, "values_are": "means over the cells", "cells_without_a_result": 0, "barrier_standard_error_eV": 0.27, "barrier_standard_error_is": "from the 0.27 eV by which such a contact's cells usually scatter", "chemical_potentials_against_the_elements_eV": {"Si": -0.36, "C": -0.36, "Fe": -0.26, "Ni": -0.09}, "cells": [{"contact_face": "(111)", "contact_strains_percent": [-5.5, -5.5], "area_angstrom2": 57.4, "formula": "C63Fe16Ni64Si71", "electron_barrier_eV": 1.13, "hole_barrier_eV": 2.01, "interface_energy_J_per_m2": 0.93, "rough_electron_barrier_at_the_opposite_face_eV": 1.76, "k_mesh": [4, 4, 1], "largest_force_eV_per_angstrom": 0.191, "relaxation_settled": true, "thickest_mixed_layer_angstrom": 0.4, "contact_atoms": 80, "contact_atoms_over_3.6_angstrom_from_the_semiconductors": 51, "structure_from_the_learned_potential": {"lattice_angstrom": [[6.152, 5.327, 0.0], [-7.689, 2.664, 0.0], [2.053, 2.696, 38.47]], "species": ["Fe", "Ni", "Ni", "Fe", "Ni", "Ni", "Ni", "Ni", "Ni", "Ni", "Fe", "Ni", "Si", "Ni", "Ni", "Ni", "Ni", "Ni", "Ni", "Fe", "Ni", "Ni", "Ni", "Ni", "Si", "Si", "Si", "Si", "Si", "Si", "Si", "C", "C", "C", "C", "C", "C", "C", "Si", "Si", "Si", "Si", "Si", "Si", "Si", "C", "C", "C", "C", "C", "C", "C", "Si", "Si", "Si", "Si", "Si", "Si", "Si", "C", "C", "C", "C", "C", "C", "C", "Si", "Si", "Si", "Si", "Si", "Si", "Si", "C", "C", "C", "C", "C", "C", "C", "Si", "Si", "Si", "Si", "Si", "Si", "Si", "C", "C", "C", "C", "C", "C", "C", "Si", "Si", "Si", "Si", "Si", "Si", "Si", "C", "C", "C", "C", "C", "C", "C", "Si", "Si", "Si", "Si", "Si", "Si", "Si", "C", "C", "C", "C", "C", "C", "C", "Si", "Si", "Si", "Si", "Si", "Si", "Si", "C", "C", "C", "C", "C", "C", "C", "Si", "Si", "Si", "Si", "Si", "Si", "Si", "C", "C", "C", "C", "C", "C", "C", "Si", "Si", "Si", "Si", "Si", "Si", "Si", "Ni", "Ni", "Ni", "Ni", "Ni", "Ni", "Ni", "Ni", "Ni", "Ni", "Ni", "Ni", "Ni", "Ni", "Ni", "Fe", "Ni", "Ni", "Ni", "Fe", "Fe", "Ni", "Ni", "Ni", "Ni", "Ni", "Ni", "Ni", "Ni", "Ni", "Fe", "Fe", "Fe", "Ni", "Ni", "Ni", "Ni", "Ni", "Ni", "Ni", "Ni", "Ni", "Fe", "Fe", "Fe", "Ni", "Ni", "Ni", "Ni", "Ni", "Ni", "Ni", "Ni", "Ni", "Fe", "Fe", "Fe"], "cartesian_positions_angstrom": [[-2.575, 7.056, -14.663], [-5.667, 4.383, -14.698], [2.806, 3.96, -14.703], [0.492, 3.525, -14.578], [-0.272, 7.507, -14.676], [3.568, 6.18, -14.665], [-3.334, 4.823, -14.687], [-0.27, 1.302, -14.664], [1.28, 5.74, -14.64], [-1.042, 5.28, -14.643], [-4.096, 2.631, -14.481], [-1.816, 3.067, -14.546], [-4.629, 5.249, -12.807], [-1.569, 7.962, -12.662], [3.806, 4.855, -12.634], [-5.42, 3.059, -12.577], [1.551, 4.365, -12.574], [-0.041, 6.154, -12.591], [-2.397, 5.713, -12.595], [-1.55, 1.721, -12.6], [0.783, 2.167, -12.543], [2.293, 6.611, -12.49], [-0.799, 3.944, -12.501], [-3.138, 3.53, -12.143], [3.091, 5.324, -10.456], [-1.539, 7.99, -10.444], [-0.005, 5.33, -10.449], [-4.62, 2.637, -10.423], [-1.515, 2.67, -10.427], [1.498, 2.676, -10.403], [-3.053, 5.351, -10.399], [-3.076, 3.552, -9.79], [3.07, 3.541, -9.782], [-1.531, 0.891, -9.769], [1.545, 6.203, -9.771], [-6.15, 3.549, -9.765], [-1.531, 6.227, -9.743], [-0.01, 3.568, -9.74], [-1.536, 0.893, -7.882], [1.542, 6.214, -7.88], [3.075, 3.551, -7.884], [-3.076, 3.554, -7.885], [-6.149, 3.551, -7.874], [-1.535, 6.22, -7.866], [-0.003, 3.558, -7.862], [-3.075, 1.782, -7.257], [-4.61, 4.44, -7.255], [4.611, 4.444, -7.253], [0.002, 1.777, -7.248], [-1.545, 4.441, -7.247], [0.005, 7.104, -7.246], [1.54, 4.441, -7.249], [-0.0, 1.777, -5.355], [1.54, 4.442, -5.356], [-4.612, 4.441, -5.358], [4.612, 4.443, -5.358], [-3.075, 1.779, -5.36], [-1.541, 4.442, -5.354], [0.002, 7.105, -5.354], [-6.151, 3.554, -4.721], [3.076, 3.552, -4.721], [-3.077, 3.553, -4.72], [-1.539, 6.218, -4.722], [-1.539, 0.89, -4.722], [-0.001, 3.554, -4.722], [1.54, 6.218, -4.721], [-6.152, 3.552, -2.832], [3.076, 3.552, -2.832], [-3.076, 3.552, -2.832], [-1.538, 6.215, -2.832], [-1.538, 0.888, -2.832], [0.0, 3.552, -2.832], [1.538, 6.215, -2.832], [-4.614, 2.664, -2.209], [-3.076, 5.327, -2.209], [-1.538, 2.664, -2.209], [0.0, 5.327, -2.209], [0.0, 0.0, -2.209], [1.538, 2.664, -2.209], [3.076, 5.327, -2.209], [-4.614, 2.664, -0.315], [-3.076, 5.327, -0.315], [-1.538, 2.664, -0.315], [0.0, 5.327, -0.315], [0.0, 0.0, -0.315], [1.538, 2.664, -0.315], [3.076, 5.327, -0.315], [-6.152, 3.552, 0.315], [3.076, 3.552, 0.315], [-3.076, 3.552, 0.315], [-1.538, 6.215, 0.315], [-1.538, 0.888, 0.315], [0.0, 3.552, 0.315], [1.538, 6.215, 0.315], [-6.152, 3.552, 2.203], [3.076, 3.552, 2.203], [-3.076, 3.552, 2.203], [-1.538, 6.215, 2.203], [-1.538, 0.888, 2.203], [0.0, 3.552, 2.203], [1.538, 6.215, 2.203], [0.0, 1.776, 2.826], [1.538, 4.44, 2.826], [-4.614, 4.44, 2.826], [4.614, 4.44, 2.826], [-3.076, 1.776, 2.826], [-1.538, 4.44, 2.826], [0.0, 7.103, 2.826], [-0.001, 1.778, 4.719], [1.535, 4.439, 4.721], [-4.611, 4.436, 4.722], [4.615, 4.442, 4.721], [-3.074, 1.774, 4.719], [-1.54, 4.438, 4.719], [0.0, 7.103, 4.715], [-6.154, 3.549, 5.351], [3.076, 3.55, 5.35], [-3.071, 3.544, 5.361], [-1.534, 6.215, 5.351], [-1.534, 0.893, 5.361], [-0.007, 3.551, 5.36], [1.536, 6.217, 5.351], [3.076, 3.549, 7.226], [1.537, 6.221, 7.23], [-6.159, 3.544, 7.229], [-1.531, 6.21, 7.23], [-0.014, 3.548, 7.247], [-1.533, 0.898, 7.248], [-3.068, 3.538, 7.248], [1.526, 2.657, 7.842], [-3.067, 5.316, 7.842], [3.078, 5.336, 7.842], [-4.619, 2.671, 7.874], [-1.545, 7.979, 7.874], [0.011, 5.324, 7.874], [-1.538, 2.662, 7.948], [1.508, 2.656, 9.71], [-3.057, 5.3, 9.71], [3.087, 5.352, 9.71], [-4.627, 2.691, 9.764], [-1.558, 7.96, 9.763], [0.034, 5.321, 9.763], [-1.537, 2.66, 9.902], [3.075, 3.548, 10.231], [1.57, 6.247, 10.376], [-1.523, 6.165, 10.377], [-6.199, 3.558, 10.376], [-3.12, 3.581, 10.467], [-1.543, 0.828, 10.466], [0.05, 3.571, 10.466], [3.071, 3.552, 12.028], [1.744, 6.401, 12.242], [-6.42, 3.636, 12.242], [-1.481, 5.939, 12.244], [-3.36, 3.74, 12.399], [-1.562, 0.541, 12.399], [0.307, 3.701, 12.399], [-3.231, 5.798, 13.6], [2.022, 2.553, 13.601], [2.733, 4.957, 13.603], [-5.042, 2.696, 13.626], [0.241, 5.676, 13.628], [-1.353, 7.602, 13.628], [-0.335, 1.972, 13.633], [-2.74, 1.96, 13.634], [-1.546, 4.049, 13.636], [-3.079, 4.424, 15.619], [0.75, 3.11, 15.618], [3.849, 5.778, 15.619], [-5.39, 3.996, 15.689], [-2.315, 6.655, 15.69], [1.536, 5.324, 15.694], [-0.005, 7.101, 15.665], [-3.864, 2.221, 15.739], [-0.002, 0.871, 15.736], [-0.764, 4.893, 15.741], [-1.544, 2.662, 15.679], [3.068, 3.549, 15.68], [-5.133, 2.665, 17.741], [4.09, 4.44, 17.711], [-0.514, 3.545, 17.728], [-1.29, 7.538, 17.738], [1.784, 3.989, 17.717], [-2.821, 3.113, 17.727], [0.256, 5.772, 17.744], [-4.358, 4.881, 17.714], [-1.294, 1.327, 17.724], [1.02, 1.779, 17.684], [2.563, 6.209, 17.69], [-2.063, 5.321, 17.691], [2.042, 2.659, 19.741], [-2.571, 1.774, 19.747], [-1.031, 6.209, 19.764], [-0.263, 2.219, 19.744], [1.282, 6.656, 19.763], [-3.337, 5.768, 19.746], [-6.414, 3.108, 19.744], [2.811, 4.88, 19.747], [-1.798, 4.0, 19.761], [0.506, 4.44, 19.772], [-4.102, 3.551, 19.772], [5.118, 5.321, 19.756], [1.531, 5.331, 21.813], [-3.07, 4.445, 21.812], [-0.007, 0.882, 21.762], [-0.774, 4.895, 21.832], [-5.389, 3.988, 21.78], [3.829, 5.767, 21.774], [0.76, 3.103, 21.781], [-3.845, 2.218, 21.806], [-2.313, 6.651, 21.786], [0.008, 7.092, 21.793], [3.06, 3.54, 21.764], [-1.548, 2.673, 21.773]]}, "structure_relaxed_in_r2scan": {"lattice_angstrom": [[6.152, 5.327, 0.0], [-7.689, 2.664, 0.0], [2.053, 3.441, 38.804]], "species": ["Fe", "Ni", "Ni", "Fe", "Ni", "Ni", "Ni", "Ni", "Ni", "Ni", "Fe", "Ni", "Si", "Ni", "Ni", "Ni", "Ni", "Ni", "Ni", "Fe", "Ni", "Ni", "Ni", "Ni", "Si", "Si", "Si", "Si", "Si", "Si", "Si", "C", "C", "C", "C", "C", "C", "C", "Si", "Si", "Si", "Si", "Si", "Si", "Si", "C", "C", "C", "C", "C", "C", "C", "Si", "Si", "Si", "Si", "Si", "Si", "Si", "C", "C", "C", "C", "C", "C", "C", "Si", "Si", "Si", "Si", "Si", "Si", "Si", "C", "C", "C", "C", "C", "C", "C", "Si", "Si", "Si", "Si", "Si", "Si", "Si", "C", "C", "C", "C", "C", "C", "C", "Si", "Si", "Si", "Si", "Si", "Si", "Si", "C", "C", "C", "C", "C", "C", "C", "Si", "Si", "Si", "Si", "Si", "Si", "Si", "C", "C", "C", "C", "C", "C", "C", "Si", "Si", "Si", "Si", "Si", "Si", "Si", "C", "C", "C", "C", "C", "C", "C", "Si", "Si", "Si", "Si", "Si", "Si", "Si", "C", "C", "C", "C", "C", "C", "C", "Si", "Si", "Si", "Si", "Si", "Si", "Si", "Ni", "Ni", "Ni", "Ni", "Ni", "Ni", "Ni", "Ni", "Ni", "Ni", "Ni", "Ni", "Ni", "Ni", "Ni", "Fe", "Ni", "Ni", "Ni", "Fe", "Fe", "Ni", "Ni", "Ni", "Ni", "Ni", "Ni", "Ni", "Ni", "Ni", "Fe", "Fe", "Fe", "Ni", "Ni", "Ni", "Ni", "Ni", "Ni", "Ni", "Ni", "Ni", "Fe", "Fe", "Fe", "Ni", "Ni", "Ni", "Ni", "Ni", "Ni", "Ni", "Ni", "Ni", "Fe", "Fe", "Fe"], "cartesian_positions_angstrom": [[-2.563, 6.362, -14.688], [-5.66, 3.693, -14.787], [2.82, 3.27, -14.769], [0.506, 2.819, -14.626], [-0.264, 6.806, -14.75], [3.583, 5.475, -14.638], [-3.327, 4.128, -14.781], [-0.26, 0.597, -14.674], [1.281, 5.035, -14.728], [-1.033, 4.584, -14.726], [-4.102, 1.92, -14.67], [-1.795, 2.369, -14.612], [-4.624, 4.587, -12.889], [-1.504, 7.27, -12.651], [3.847, 4.132, -12.547], [-5.364, 2.394, -12.645], [1.573, 3.672, -12.566], [-0.017, 5.472, -12.67], [-2.375, 5.024, -12.609], [-1.528, 1.025, -12.498], [0.81, 1.5, -12.528], [2.279, 5.903, -12.563], [-0.794, 3.284, -12.524], [-3.111, 2.826, -12.532], [3.067, 5.281, -10.438], [-1.516, 7.964, -10.44], [-0.003, 5.302, -10.438], [-4.613, 2.602, -10.431], [-1.543, 2.668, -10.407], [1.496, 2.658, -10.415], [-3.041, 5.326, -10.412], [-3.09, 3.534, -9.768], [3.077, 3.51, -9.772], [-1.538, 0.868, -9.801], [1.538, 6.176, -9.75], [-6.142, 3.533, -9.774], [-1.524, 6.204, -9.737], [-0.012, 3.545, -9.726], [-1.538, 0.879, -7.89], [1.538, 6.2, -7.87], [3.077, 3.537, -7.878], [-3.084, 3.542, -7.874], [-6.152, 3.543, -7.879], [-1.534, 6.208, -7.863], [-0.006, 3.546, -7.856], [-3.073, 1.765, -7.253], [-4.618, 4.43, -7.244], [4.611, 4.436, -7.252], [-0.003, 1.764, -7.249], [-1.546, 4.43, -7.239], [0.004, 7.097, -7.241], [1.542, 4.426, -7.24], [-0.002, 1.773, -5.353], [1.537, 4.438, -5.351], [-4.614, 4.44, -5.351], [4.613, 4.441, -5.356], [-3.075, 1.775, -5.356], [-1.543, 4.442, -5.351], [0.002, 7.105, -5.352], [-6.151, 3.553, -4.718], [3.076, 3.554, -4.718], [-3.077, 3.55, -4.717], [-1.538, 6.218, -4.718], [-1.54, 0.888, -4.719], [-0.004, 3.552, -4.719], [1.539, 6.215, -4.718], [-6.152, 3.552, -2.832], [3.076, 3.552, -2.832], [-3.076, 3.552, -2.832], [-1.538, 6.215, -2.832], [-1.538, 0.888, -2.832], [0.0, 3.552, -2.832], [1.538, 6.215, -2.832], [-4.614, 2.664, -2.209], [-3.076, 5.327, -2.209], [-1.538, 2.664, -2.209], [0.0, 5.327, -2.209], [0.0, 0.0, -2.209], [1.538, 2.664, -2.209], [3.076, 5.327, -2.209], [-4.614, 2.664, -0.315], [-3.076, 5.327, -0.315], [-1.538, 2.664, -0.315], [0.0, 5.327, -0.315], [0.0, 0.0, -0.315], [1.538, 2.664, -0.315], [3.076, 5.327, -0.315], [-6.152, 3.552, 0.315], [3.076, 3.552, 0.315], [-3.076, 3.552, 0.315], [-1.538, 6.215, 0.315], [-1.538, 0.888, 0.315], [0.0, 3.552, 0.315], [1.538, 6.215, 0.315], [-6.152, 3.552, 2.203], [3.076, 3.552, 2.203], [-3.076, 3.552, 2.203], [-1.538, 6.215, 2.203], [-1.538, 0.888, 2.203], [0.0, 3.552, 2.203], [1.538, 6.215, 2.203], [0.0, 1.776, 2.826], [1.538, 4.44, 2.826], [-4.614, 4.44, 2.826], [4.614, 4.44, 2.826], [-3.076, 1.776, 2.826], [-1.538, 4.44, 2.826], [0.0, 7.103, 2.826], [-0.0, 1.778, 4.718], [1.536, 4.44, 4.721], [-4.612, 4.437, 4.721], [4.616, 4.442, 4.721], [-3.073, 1.776, 4.718], [-1.539, 4.438, 4.718], [0.0, 7.103, 4.714], [-6.154, 3.549, 5.35], [3.076, 3.552, 5.348], [-3.072, 3.546, 5.359], [-1.535, 6.215, 5.35], [-1.534, 0.894, 5.359], [-0.006, 3.552, 5.359], [1.538, 6.218, 5.35], [3.077, 3.552, 7.228], [1.539, 6.224, 7.232], [-6.158, 3.548, 7.232], [-1.529, 6.212, 7.232], [-0.01, 3.55, 7.249], [-1.533, 0.9, 7.249], [-3.067, 3.543, 7.249], [1.53, 2.66, 7.84], [-3.067, 5.321, 7.841], [3.078, 5.338, 7.839], [-4.618, 2.675, 7.869], [-1.544, 7.982, 7.869], [0.013, 5.327, 7.869], [-1.536, 2.665, 7.939], [1.515, 2.66, 9.714], [-3.056, 5.311, 9.715], [3.086, 5.354, 9.714], [-4.624, 2.692, 9.763], [-1.552, 7.968, 9.763], [0.032, 5.327, 9.764], [-1.536, 2.665, 9.892], [3.078, 3.555, 10.244], [1.57, 6.251, 10.375], [-1.52, 6.174, 10.376], [-6.193, 3.562, 10.374], [-3.116, 3.586, 10.453], [-1.542, 0.837, 10.452], [0.05, 3.574, 10.452], [3.077, 3.558, 12.047], [1.72, 6.381, 12.241], [-6.387, 3.626, 12.238], [-1.48, 5.974, 12.243], [-3.334, 3.743, 12.371], [-1.568, 0.57, 12.371], [0.3, 3.68, 12.371], [-3.219, 5.747, 13.608], [1.987, 2.569, 13.609], [2.786, 4.991, 13.615], [-5.002, 2.707, 13.616], [0.239, 5.638, 13.613], [-1.373, 7.632, 13.616], [-0.335, 1.97, 13.648], [-2.738, 1.972, 13.648], [-1.535, 4.048, 13.649], [-3.066, 4.428, 15.687], [0.759, 3.115, 15.692], [3.861, 5.789, 15.688], [-5.374, 4.001, 15.737], [-2.307, 6.662, 15.739], [1.546, 5.331, 15.739], [0.005, 7.106, 15.703], [-3.857, 2.239, 15.808], [0.003, 0.869, 15.8], [-0.744, 4.894, 15.806], [-1.531, 2.668, 15.737], [3.077, 3.557, 15.705], [-5.125, 2.669, 17.857], [4.106, 4.445, 17.808], [-0.504, 3.556, 17.853], [-1.275, 7.543, 17.849], [1.798, 4.0, 17.822], [-2.812, 3.114, 17.849], [0.27, 5.778, 17.862], [-4.352, 4.887, 17.813], [-1.277, 1.339, 17.846], [1.03, 1.784, 17.775], [2.574, 6.218, 17.775], [-2.048, 5.328, 17.775], [2.052, 2.676, 19.899], [-2.561, 1.793, 19.915], [-1.019, 6.223, 19.922], [-0.249, 2.235, 19.916], [1.291, 6.672, 19.93], [-3.327, 5.786, 19.888], [-6.406, 3.124, 19.913], [2.822, 4.902, 19.897], [-1.786, 4.018, 19.92], [0.521, 4.456, 19.955], [-4.097, 3.568, 19.925], [5.128, 5.342, 19.911], [1.542, 5.357, 22.061], [-3.072, 4.473, 21.997], [0.002, 0.913, 21.987], [-0.764, 4.914, 22.066], [-5.385, 4.02, 21.997], [3.84, 5.801, 21.99], [0.766, 3.135, 22.039], [-3.838, 2.246, 22.019], [-2.309, 6.683, 21.975], [0.009, 7.122, 22.004], [3.067, 3.577, 21.976], [-1.534, 2.701, 21.999]]}}], "notes_on_the_results": {"notes": ["the search could add or remove atoms at the chemical potentials given, as if from a reservoir, and the interface energy includes what that gained; had the two crystals been their only source, with pure elements left over, the same cells would give 1.52 J/m², or less if those elements reacted in turn", "the learned potential has no spin; in r²SCAN the moments were started parallel, and some may have turned over; no other start was tried, though another order may lie lower, and the real crystal may be antiferromagnetic or nonmagnetic"]}, "run_times": ["structure search with the learned potential PET-MAD (214 atoms): 698 s on 16 vCPUs (Intel Xeon).", "r²SCAN relaxation in our DFT code (214 atoms): 1,922 s on 16 vCPUs (Intel Xeon).", "r²SCAN single point in our DFT code (214 atoms): 4,646 s on 60 vCPUs (Intel Xeon).", "r²SCAN relaxation of the bulk contact, strained and unstrained, in our DFT code (4 atoms): 34 s on 4 vCPUs (AMD EPYC)."]}